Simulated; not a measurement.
{"series": "Knocking Cl, kicked with any ligands of its own, off Si, along the normal", "what_changes": "the face and its ending, and with them the slab", "about": "These values are gathered from the members' own records, and the series may have further members that aren't given here. A pair of members is compared in the methods that have both. The methods disagree on it if two put it in opposite orders, each by more than any stated margin, and it's otherwise too close to tell if one is within that margin. Signs are counted likewise. A percentage is null where the mean size is within the margin. Agreement between methods doesn't show that they're right.", "quantities": [{"quantity": "the least kick that takes it off, in eV", "methods_and_checks": ["Molecular dynamics in r²SCAN in VASP, on few k-points, with each threshold found to within 3%. Where surfaces are compared, each has one site, chosen for its few bonds to the host, and beside a foreign atom if any is. It needn't be the easiest site. A group's atoms all get the same velocity, and the threshold for a recoil of just one of them could be quite different. A sample was searched again in other functionals. Three thresholds in r²SCAN were checked against electron-beam damage. A threshold's largest part is the energy to free an atom, which was checked by 24 elements' cohesive energies, without zero-point or spin–orbit terms. In r²SCAN those are a mean of 0.36 eV (6%) off, and the differences between elements 0.51 eV (25%), of which 94% have the right sign. The three thresholds meet the marks that were set beforehand, but those differences miss theirs, of 20%, so a comparison between elemental solids is rough."], "members": [{"member": "Si(100)-(2×1), with one Cl on each dimer atom: Cl from atom 72, with 1 bond to Si", "r²SCAN": 5.02}, {"member": "Si(111), with one Cl on each top Si atom: Cl from atom 63, with 1 bond to Si", "r²SCAN": 4.86}]}, {"quantity": "the frozen removal energy, in eV", "methods_and_checks": ["In VASP, on few k-points. The energy to take the kicked atoms far away with every atom frozen, theirs and the slab's, as single points on the r²SCAN structure. The slab and the free atoms are each neutral, and each the lowest that a few starting spins led to. The other methods start from r²SCAN's electronic states, and only rVV10 has long-range dispersion. Nothing relaxes, so it's more than a desorption energy. It can't be measured."], "members": [{"member": "Si(100)-(2×1), with one Cl on each dimer atom: Cl from atom 72, with 1 bond to Si", "r²SCAN": 4.06, "r²SCAN+rVV10": 4.19, "PBEsol": 4.33, "RPBE": 3.78, "HSE06": 4.06}, {"member": "Si(111), with one Cl on each top Si atom: Cl from atom 63, with 1 bond to Si", "r²SCAN": 4.02, "r²SCAN+rVV10": 4.17, "PBEsol": 4.29, "RPBE": 3.68, "HSE06": 3.99}], "agreement": {"margin": 0.1, "all methods": {"on_each_member's_sign": {"agree": 2, "disagree": 0}, "on_each_pair's_order": {"agree": 0, "disagree": 0, "too_close_to_tell": 1}}, "r²SCAN+rVV10 against r²SCAN": {"on_each_member's_sign": {"agree": 2, "disagree": 0}, "on_each_pair's_order": {"agree": 0, "disagree": 0, "too_close_to_tell": 1}, "mean_difference": 0.14, "mean_absolute_difference_as_percent_of_the_mean_size": 3.5, "mean_absolute_difference_in_changes_between_members_as_percent_of_their_mean_size": null}, "PBEsol against r²SCAN": {"on_each_member's_sign": {"agree": 2, "disagree": 0}, "on_each_pair's_order": {"agree": 0, "disagree": 0, "too_close_to_tell": 1}, "mean_difference": 0.27, "mean_absolute_difference_as_percent_of_the_mean_size": 6.7, "mean_absolute_difference_in_changes_between_members_as_percent_of_their_mean_size": null}, "RPBE against r²SCAN": {"on_each_member's_sign": {"agree": 2, "disagree": 0}, "on_each_pair's_order": {"agree": 0, "disagree": 0, "too_close_to_tell": 1}, "mean_difference": -0.31, "mean_absolute_difference_as_percent_of_the_mean_size": 7.7, "mean_absolute_difference_in_changes_between_members_as_percent_of_their_mean_size": null}, "HSE06 against r²SCAN": {"on_each_member's_sign": {"agree": 2, "disagree": 0}, "on_each_pair's_order": {"agree": 0, "disagree": 0, "too_close_to_tell": 1}, "mean_difference": -0.015, "mean_absolute_difference_as_percent_of_the_mean_size": 0.4, "mean_absolute_difference_in_changes_between_members_as_percent_of_their_mean_size": null}}}]}